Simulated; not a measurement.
{"formula": "SiHTe", "space_group": "C2/m", "property": "electric field gradients and quadrupole couplings", "method": {"name": "r²SCAN+rVV10", "program": "dft", "known_error": "In our tests on 74 crystals, 83 quadrupole couplings of various elements lay typically 10% from the measured ones, and within 25% four times in five, though small ones can be far off."}, "notes": ["The gradients are for atoms at rest. Vzz is the tensor's principal value of largest size. A coupling is the size of eQVzz/h, for the isotope's tabulated quadrupole moment Q (Stone, IAEA, INDC(NDS)-0833, 2021).", "Spin–orbit coupling is left out, which can move the gradients at and beside Te. In our tests it moved some heavy elements' by next to nothing, and Bi's in Bi₂Se₃ by over half.", "Our tests had no ²H.", "The remaining notes are on the crystal's structure and ground state.", "The gap in r²SCAN+rVV10 is typically 20 to 30% too narrow, by our tests."], "structure": {"cell": {"a": 12.004, "b": 3.819, "c": 9.062, "beta": 128.4}, "sites": [["Si", "4i", 0.0448, 0, 0.4179], ["H", "4i", 0.2032, 0, 0.5506], ["Te", "4i", 0.4429, 0, 0.1871]], "relaxed_in": "r²SCAN+rVV10", "starting_structure": "a calculated one from the Alexandria database"}, "values": {"sites": {"Si": {"Vzz_1e21_V_per_m2": -4.7, "asymmetry": 0.79}, "H": {"Vzz_1e21_V_per_m2": 1.33, "asymmetry": 0.0, "Vzz_axis": "towards a neighbouring Si", "isotope": "2H", "quadrupole_coupling_size_MHz": 0.092, "highest_NQR_line_MHz": 0.069}, "Te": {"Vzz_1e21_V_per_m2": -59.1, "asymmetry": 0.45}}}, "ground_state": {"method": "r²SCAN+rVV10", "program": "dft", "energy_above_hull_meV_per_atom": 54, "magnetic_order": "none"}, "run_times": {"this_property": ["r²SCAN+rVV10 single point with electric field gradients (6 atoms, 240 k-points): 15 s on 4 vCPUs (Intel Xeon)."]}}